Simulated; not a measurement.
{"formula": "ZnH4C4O4", "space_group": "C2/c", "property": "lattice thermal conductivity", "of": {"temperature_K": 300}, "method": {"name": "the phonons' Boltzmann equation by relaxation times, with three-phonon and isotope scattering, and wave-like tunnelling between branches, on forces from r²SCAN", "program": "The DFT code and phono3py 4.13, with our own scripts for the force constants", "known_error": "In our tests near 300 K, some in PBEsol, crystals that were too anharmonic for this method or had imaginary modes came out at 0.3 to 4 times the measured value."}, "notes": ["Hydrogen's zero-point motion is large, and its effect on the force constants is left out. An element's sites are numbered in the order in which the structure lists them.", "Wavevectors q are in the reciprocal axes of the conventional cell.", "The remaining notes are on the crystal's structure and ground state.", "The gap in r²SCAN is typically 20 to 30% too narrow, by our tests."], "caution": "Some of these results are doubtful; see the notes after them.", "values": {"conductivity_W_per_m_K": null}, "structure": {"cell": {"a": 7.09, "b": 6.622, "c": 11.725, "beta": 102.52}, "sites": [["Zn", "4e", 0, 0.0177, 0.25], ["H", "8f", 0.1194, 0.3564, 0.5914], ["H", "8f", 0.2145, 0.4969, 0.4932], ["C", "8f", 0.0985, 0.4966, 0.5412], ["C", "8f", 0.1338, 0.3322, 0.1278], ["O", "8f", 0.0071, 0.1955, 0.1185], ["O", "8f", 0.2133, 0.1728, 0.7929]], "relaxed_in": "r²SCAN", "starting_structure": "a measured one from the Crystallography Open Database"}, "ground_state": {"method": "r²SCAN", "program": "dft", "energy_above_hull_meV_per_atom": 104, "magnetic_order": "none"}, "notes_on_the_results": {"notes": ["The conductivity isn't settled, since the fitted force constants give imaginary phonons, among them one of 4i cm⁻¹ at q = (1/12, 1/12, −1/6) (in the Brillouin zone of C2/c), with 36% of its kinetic energy on Zn, 35% on O (18% on O2 and 17% on O1) and 26% on C (13% on C1 and 13% on C2), which may be the fit's error or a real instability.", "With the imaginary modes simply left out, phono3py gives 1.9 W/(m K) at 300 K, as a mean over directions, with principal values from 1.5 to 2.5. That is by relaxation times and tunnelling, and without four-phonon scattering. It may be far off, and counts as no value. In our test in DFT, five real crystals with modes of up to 110i cm⁻¹ came out at 0.3 to 1.9 times their measured conductivities.", "In its harmonic spectrum, by frozen waves, a mode at Γ or on the zone's boundary is too soft, beside the calculation's noise, to be sure of its frequency or that it's real."]}, "run_times": {"this_property": ["Drawing of randomly displaced supercells: 4 s on 4 vCPUs (AMD EPYC).", "r²SCAN single point, 54 runs: from 6 s (130 atoms, 2 k-points) to 22 s (130 atoms, 2×2×2 k-mesh) on 16 vCPUs (AMD EPYC), summing to 8.5 min.", "r²SCAN single point, 20 runs: from 11 s (78 atoms, 3 k-points) to 14 s (104 atoms, 2 k-points) on 4 vCPUs (AMD EPYC), summing to 4.3 min.", "r²SCAN DFPT permittivity and Born charges with their ground state (26 atoms, 48 k-points, further k-points of its own for the field's response): 10 s on 16 vCPUs (AMD EPYC).", "phono3py, harmonic phonons, after a fit of force constants to given forces (26 atoms, 210 q-points): 3.2 min on 16 vCPUs (Intel Xeon).", "phono3py, phonon Boltzmann transport by relaxation times with three-phonon scattering, after a fit of force constants to given forces (26 atoms, 210 q-points): 4.5 min on 16 vCPUs (Intel Xeon).", "Together these used 4.7 vCPU-hours."]}}